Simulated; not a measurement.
{"formula": "Ti6RuAl", "space_group": "C2/m", "property": "electric field gradients and quadrupole couplings", "method": {"name": "r²SCAN", "program": "dft", "known_error": "In our tests on 74 crystals, 83 quadrupole couplings of various elements lay typically 10% from the measured ones, and within 25% four times in five, though small ones can be far off."}, "notes": ["The gradients are for atoms at rest. Vzz is the tensor's principal value of largest size. A coupling is the size of eQVzz/h, for the isotope's tabulated quadrupole moment Q (Stone, IAEA, INDC(NDS)-0833, 2021). A site's number counts its element's sites in the structure's order."], "caution": "Some of these results are doubtful; see the notes after them.", "values": {"sites": {"Ti1": {"Vzz_1e21_V_per_m2": 2.76, "asymmetry": 0.1, "isotope": "49Ti", "quadrupole_coupling_size_MHz": 16.5, "highest_NQR_line_MHz": 3.53}, "Ti2": {"Vzz_1e21_V_per_m2": 3.01, "asymmetry": 0.48, "isotope": "49Ti", "quadrupole_coupling_size_MHz": 18.0, "highest_NQR_line_MHz": 3.76}, "Ru": {"Vzz_1e21_V_per_m2": 3.81, "asymmetry": 0.81, "isotope": "101Ru", "quadrupole_coupling_size_MHz": 42.3, "highest_NQR_line_MHz": 11.5}, "Al": {"Vzz_1e21_V_per_m2": 0.5, "asymmetry": 0.99, "isotope": "27Al", "quadrupole_coupling_size_MHz": 1.78, "highest_NQR_line_MHz": 0.472}}}, "structure": {"cell": {"a": 5.535, "b": 8.979, "c": 5.285, "beta": 99.17}, "sites": [["Ti", "4i", 0.243, 0, 0.441], ["Ti", "8j", 0.1319, 0.2243, 0.7469], ["Ru", "2a", 0, 0, 0], ["Al", "2b", 0, 0.5, 0]], "relaxed_in": "r²SCAN", "starting_structure": "a calculated one from the Alexandria database"}, "ground_state": {"method": "r²SCAN", "program": "dft", "energy_above_hull_meV_per_atom": 70, "magnetic_order": "none"}, "notes_on_the_results": {"notes": ["By Löwdin's projections, Al's p orbital along the axis of Vzz holds 0.92 electrons, and the two across it 0.93 each on average. These counts move charge from anions to cations, so they compare only between sites with like neighbours, and to about 0.03 electron. In our tests an imbalance of under 0.2 electron followed the gradient poorly.", "At Ti1, Ti2 and Ru, a coarser mesh of k-points may change the gradient by up to a quarter, or by 0.04 × 10²¹ V/m² where it is small.", "Where the asymmetry is near 1, Vzz's sign and axis say little."]}, "run_times": {"this_property": ["r²SCAN single point with electric field gradients, 2 runs (8 atoms): 20 s (1,536 k-points) and 33 s (3,168 k-points) on 16 vCPUs (AMD EPYC).", "r²SCAN single point (8 atoms, 672 k-points): 13 s on 16 vCPUs (AMD EPYC).", "Together these used 18 vCPU-minutes."]}}